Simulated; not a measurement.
{"formula": "Sc4SbTe3", "space_group": "I4/mmm", "property": "surface energy and work function", "of": {"face": "(1 0 1)", "termination": "half a plane of ScTe, with ScTe at 1.33 Å and ScSb at 2.62 Å beneath it as cut"}, "method": {"name": "r²SCAN+rVV10 on a slab", "program": "dft", "known_error": "In our r²SCAN tests, work functions were 0.2 eV too low on average and up to 0.7 (37 faces of 16 crystals), and five elements' mean surface energies within 21% of measurement; compounds' are untested."}, "notes": ["The surface stress is rough: in our test on one face of a metal, it went from 0.8 to 1.9 N/m with the mesh and the thickness.", "The cut leaves half of one plane on each side, and a face that ends in a whole plane can have very different values.", "The cut breaks 13.0 Sc–Te (2.93 to 3.03 Å) and 2.6 Sc–Sb (2.93 Å) bonds per nm², for the two new faces together.", "The slab is bare and stoichiometric. A learned potential (PET-OMat) chose its cut and starting positions, from which r²SCAN+rVV10 relaxed it, with its middle held. A reconstruction may have been missed, and no other thickness was tried.", "The values leave out spin–orbit coupling."], "values": {"surface_energy_J_per_m2": 0.79, "work_function_eV": 3.28, "tensile_surface_stress_averaged_over_directions_N_per_m": 1.2, "outer_atoms_move_out_from_slab_middle_A": {"Sc": -0.4, "Te": 0.17}}, "structure": {"cell": {"a": 5.857, "c": 11.736}, "sites": [["Sc", "4c", 0, 0.5, 0], ["Sc", "4e", 0, 0, 0.2422], ["Sb", "2a", 0, 0, 0], ["Te", "2b", 0, 0, 0.5], ["Te", "4d", 0, 0.5, 0.25]], "relaxed_in": "r²SCAN+rVV10", "starting_structure": "a calculated one from the Alexandria database", "slab": {"atoms": 48, "thickness_A": 15.7, "surface_cell": {"a": 5.86, "b": 13.12, "gamma": 90.0}}}, "ground_state": {"method": "r²SCAN+rVV10", "program": "dft", "energy_above_hull_meV_per_atom": 50, "magnetic_order": "none"}, "notes_on_the_results": {"notes": ["Another cut of this face gives 0.78 J/m², as the mean of its two sides."]}, "run_times": {"this_property": ["The learned potential PET-OMat, first guess at the structure, which DFT may not use (8 atoms): 12 s on 4 vCPUs (AMD EPYC).", "The learned potential PET-OMat, screening and relaxations of candidate slabs, 3 runs (at most 112 atoms): from 43 s (1 face) to 2.3 min (12 faces) on 16 vCPUs, summing to 4.1 min.", "r²SCAN+rVV10 relaxation in a fixed cell (24 atoms, 49 k-points, cell with vacuum, 4 steps): 49 s on 4 vCPUs (Intel Xeon 6975P-C).", "r²SCAN+rVV10 relaxation in a fixed cell, 2 runs (cell with vacuum): 22 s (32 atoms, 28 k-points, 4 steps) and 73 s (24 atoms, 49 k-points, 5 steps) on 16 vCPUs.", "r²SCAN+rVV10 single point, 5 runs: from 51 s (8 atoms, 1,200 k-points) to 2.4 min (8 atoms, 1,150 k-points) on 4 vCPUs (Intel Xeon), summing to 8.4 min.", "r²SCAN+rVV10 single point (24 atoms, 100 k-points, cell with vacuum): 66 s on 16 vCPUs (AMD EPYC).", "r²SCAN+rVV10 relaxation in a fixed cell (48 atoms, 21 k-points, cell with vacuum, 5 steps): 79 s on 16 vCPUs (AMD EPYC).", "r²SCAN+rVV10 single point, 2 runs: 51 s (16 atoms, 650 k-points) and 77 s (48 atoms, 50 k-points, cell with vacuum) on 16 vCPUs (AMD EPYC).", "Together these used 3.3 vCPU-hours.", "These runs were for 4 cuts of its faces together."]}}